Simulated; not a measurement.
{"formula": "NaCuScTe3", "space_group": "P2_1/m", "property": "relaxed structure and formation energy", "method": {"name": "r²SCAN+rVV10", "program": "dft"}, "notes": ["A learned potential took the relaxation's first steps, and DFT finished it. No distortion of lower symmetry was looked for, except any that an order of spins or orbitals brings, so the crystal may be unstable against one.", "The values with spin–orbit coupling rest on a further run, with no atom moved. All the others leave it out.", "The hull is built from a list of measured and predicted phases of these elements, in the same method. Most of those were relaxed by a learned potential and then loosely by DFT, which in a few left the potential's cell as it was.", "In our tests the cohesive energies of 22 transition metals missed by 0.4 eV per atom on average, and a compound carries its elements' errors in proportion.", "The states at the Fermi level are averaged over about 0.1 eV.", "A label such as Te1 counts that element's sites, in the structure's order.", "The formation energy is relative to bcc Na, fcc Cu, hcp Sc (ferromagnetic in r²SCAN+rVV10, unlike the real metal; the moments lower that metal by about 40 meV per Sc atom) and trigonal Te.", "Our list of phases has no other structure of this formula, so none was compared."], "structure": {"cell": {"a": 8.824, "b": 3.999, "c": 9.8, "beta": 109.11}, "sites": [["Na", "2e", 0.2038, 0.25, 0.2452], ["Cu", "2e", 0.0777, 0.25, 0.5883], ["Sc", "2e", 0.6757, 0.25, 0.1563], ["Te", "2e", 0.0956, 0.25, 0.8583], ["Te", "2e", 0.5618, 0.25, 0.8394], ["Te", "2e", 0.7653, 0.25, 0.4716]], "relaxed_in": "r²SCAN+rVV10", "before_relaxation": {"source": "a calculated one from the Alexandria database", "space_group": "P2_1/m", "cell": {"a": 8.979, "b": 4.029, "c": 10.001, "beta": 110.36}, "sites": [["Na", "2e", 0.2037, 0.25, 0.2429], ["Cu", "2e", 0.079, 0.25, 0.5895], ["Sc", "2e", 0.675, 0.25, 0.158], ["Te", "2e", 0.1, 0.25, 0.8575], ["Te", "2e", 0.562, 0.25, 0.8427], ["Te", "2e", 0.766, 0.25, 0.4705]]}}, "values": {"formation_energy_eV_per_atom": -0.916, "energy_above_hull_meV_per_atom": 46, "cohesive_energy_eV_per_atom": 3.75, "band_gap_eV": 0.0, "states_at_fermi_level_per_eV_per_atom": 0.35, "unenhanced_sommerfeld_coefficient_mJ_per_K2_per_mol_of_atoms": 0.83, "density_g_per_cm3": 5.23, "volume_Å3_per_atom": 27.23, "magnetic_order": "none", "formation_energy_with_spin_orbit_eV_per_atom": -0.915, "band_gap_with_spin_orbit_eV": 0.0, "states_at_fermi_level_with_spin_orbit_per_eV_per_atom": 0.34, "dimensions_of_bonding": 3, "is_polar": false, "nearest_neighbours_Å": {"Cu–Te": 2.6, "Sc–Te": 2.88, "Na–Te": 3.18}, "neighbours": {"Na": "7 Te at 3.18 to 3.59 Å", "Cu": "4 Te (1 at 2.60, 2 at 2.61 and 1 at 2.62 Å), 2 Cu at 2.71 Å and 2 Sc at 3.38 Å [CuTe₄ tetrahedron, angles 99 to 118°]", "Sc": "6 Te (2 at 2.88, 2 at 2.91 and 2 at 2.93 Å) and 2 Cu at 3.38 Å [ScTe₆ octahedron, angles 86 to 96°]", "Te1": "1 Cu at 2.60 Å, 2 Sc at 2.88 Å and 3 Na (2 at 3.20 and 1 at 3.59 Å)", "Te2": "3 Sc (2 at 2.91 and 1 at 2.93 Å) and 2 Na at 3.18 Å", "Te3": "3 Cu (2 at 2.61 and 1 at 2.62 Å), 1 Sc at 2.93 Å and 2 Na at 3.36 Å"}, "shortest_distances_of_other_pairs_Å": {"Na–Cu": 3.87, "Na–Na": 4.0, "Sc–Sc": 4.0}, "lowest_mixture_of_other_formulas": [{"formula": "NaScTe2", "space_group": "R-3m", "share_of_atoms": 0.667, "formation_energy_eV_per_atom": -1.409, "structure_is_by_analogy": true}, {"formula": "CuTe", "space_group": "Pmmn", "share_of_atoms": 0.333, "formation_energy_eV_per_atom": -0.069, "structure_is_from": "the Materials Project"}], "energy_above_that_mixture_meV_per_atom": 46}, "notes_on_the_results": {"notes": ["Through its 7 Te, Na shares faces with 2 Na, edges with 2 Na, 3 Cu and 4 Sc, and corners with 3 Cu and 6 Sc. Through its 4 Te, Cu shares edges with 3 Na, 2 Cu and 2 Sc, and corners with 3 Na, 2 Cu (Cu–Te–Cu 100°) and 1 Sc. Through its 6 Te, Sc shares edges with 4 Na, 2 Cu and 4 Sc, and corners with 6 Na and 1 Cu.", "No lower state came from starting with parallel or opposed spins."], "on_the_method": {"known_error": "On compounds with a large volume per atom in our tests, it missed measured formation enthalpies by 0.06 eV per atom and volumes by 1.7% on average. Its competing phases and elements may have used any of our builds. Put on one zero, their energies agreed within 0.13 meV per atom in nine of ten, but about one magnetic run in fifty ended in another state."}}, "run_times": {"relaxation_and_ground_state": ["The learned potential PET-MAD, first guess at the structure, which DFT may not use (12 atoms): 9 s on 4 vCPUs (AMD EPYC).", "r²SCAN+rVV10 single point (12 atoms, 32 k-points, spin-polarised): 22 s on 4 vCPUs (Intel Xeon).", "r²SCAN+rVV10 single point, 11 runs: from 7 s (12 atoms, 120 k-points, light settings) to 50 s (24 atoms, 60 k-points, spin-polarised, light settings) on 16 vCPUs (Intel Xeon), summing to 3.7 min.", "r²SCAN+rVV10 relaxation (12 atoms, 120 k-points, 7 steps): 27 s on 16 vCPUs (Intel Xeon).", "r²SCAN+rVV10 single point with band energies (12 atoms, 144 k-points, bands at 216 k-points): 47 s on 16 vCPUs (Intel Xeon).", "r²SCAN+rVV10 single point with density of states (12 atoms, 70 k-points, 560-point k-mesh for the density of states): 33 s on 16 vCPUs (Intel Xeon).", "r²SCAN+rVV10+SOC single point with density of states (12 atoms, 70 k-points, 560-point k-mesh for the density of states): 69 s on 16 vCPUs (Intel Xeon).", "Together these used 1.8 vCPU-hours."]}}